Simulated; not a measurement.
{"formula": "BaCuFeAmO5", "space_group": "P4mm", "property": "band gap", "method": {"name": "HSE06, without phonons or spin–orbit coupling", "program": "our DFT code", "known_error": "We have no test on such magnets, and in our tests on four magnetic dioxides of actinides HSE06 missed the measured gap by 0.3 eV on average."}, "notes": ["Whether the gap is direct is judged in the zone of the magnetic cell, which is twice as large as the crystal's primitive cell and folds its bands.", "With americium this gap may depend on the code: in our one test, of its diiodide, VASP's was 0.4 eV narrower than our DFT code's.", "HSE06 can hold up moments and open a false gap in a compound that is really a metal, as many with one d electron or a mixed valence are.", "HSE06 with spin–orbit coupling isn't set up here for magnets.", "Spin–orbit coupling, which is left out, splits a partly filled f shell, and may change this gap markedly.", "The remaining notes are on the crystal's structure and ground state.", "Nearly all the compounds of Am from which the hull is built are copies of like elements' compounds, so a missing competing phase is likelier than usual.", "r²SCAN binds monovalent Cu in oxides too weakly against divalent Cu and the metal, by about 0.1 eV for each Cu atom in our test against measurement. So it makes Cu₂O unstable against CuO and Cu, though the real one is stable.", "A partly filled 5f shell has several states in r²SCAN, and a calculation can end in one that is up to 0.1 eV per atom above the lowest, with another gap and another ranking of the magnetic orders. In our tests against measurement, r²SCAN bound trivalent americium too weakly, by about 0.8 eV for each Am atom, and tetravalent by 0.4. So it can make americium divalent where it really isn't.", "The ground state's moments on americium are the spins alone, without the orbital moments that spin–orbit coupling brings. In trivalent americium, the usual kind, the orbital moment cancels the spin, so americium may really have no moment.", "r²SCAN puts the filled 5f levels of americium too high and the empty ones too low, so the real gap may be much wider than r²SCAN's, as it was by 1.5 to 2 eV in our tests of three dioxides.", "r²SCAN+U can choose the wrong magnetic order, or give one to a crystal that really has none."], "structure": {"cell": {"a": 3.903, "c": 7.792}, "sites": [["Ba", "1a", 0, 0, 0], ["Cu", "1b", 0.5, 0.5, 0.2569], ["Fe", "1b", 0.5, 0.5, 0.7184], ["Am", "1a", 0, 0, 0.4685], ["O", "1b", 0.5, 0.5, 0.9555], ["O", "2c", 0.5, 0, 0.278], ["O", "2c", 0.5, 0, 0.6558]], "relaxed_in": "r²SCAN+U (U = 2.5 eV on Fe)", "starting_structure": "a guess, made by putting other elements into another crystal's structure, with its cell estimated from like compounds, by learned potentials and a fit to DFT's volumes"}, "values": {"band_gap_eV": 1.87, "gap_type": "indirect", "least_direct_gap_eV": 2.07, "band_gap_with_spin_orbit_eV": null, "sizes_of_the_largest_moments_within_atomic_spheres_μB": {"Am": 5.5, "Fe": 3.75, "Cu": 0.68, "O": 0.23}}, "ground_state": {"method": "r²SCAN+U", "program": "our DFT code", "energy_above_hull_meV_per_atom": 18, "band_gap_eV": 0.06, "band_gap_with_spin_orbit_eV": 0.0, "magnetic_order": "antiferromagnetic"}, "run_times": {"this_property": ["Our DFT code, HSE06 single point with band energies, 3 runs (18 atoms, 32 k-points, spin-polarised): from 3.5 min (bands at 4 k-points) to 6.8 min (bands at 3 k-points) on 16 vCPUs, summing to 17 min.", "Our DFT code, PBEsol+U single point, 2 runs (18 atoms, 18 k-points, spin-polarised): 31 to 51 s each on 4 vCPUs (Intel Xeon).", "Our DFT code, PBEsol+U search for the lowest filling of the orbitals (18 atoms, 18 k-points, spin-polarised, light settings): 1.8 min on 4 vCPUs (Intel Xeon).", "Together these used 4.7 vCPU-hours."]}}